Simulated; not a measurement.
{"formula": "VSbO2Cl", "space_group": "P2_1/m", "property": "effective masses", "method": {"name": "r²SCAN+U without spin–orbit coupling or phonons, as the bare bands' conductivity masses, averaged over each edge's carriers at 300 K", "program": "The DFT code and BoltzTraP2 26.3.1", "known_error": "We have no test on magnets, whose masses depend strongly on the functional and the U."}, "notes": ["A carrier's mass is the harmonic mean over directions.", "The distance to the next band is the least at one k-point, among the states within 0.1 eV of the edge.", "The moments are held in their order, which a real crystal may have lost at 300 K. Another order, even of nearly the same energy, can halve or double a heavy mass.", "These masses can depend strongly on the U, and with the same U two codes differed by a quarter in one of our tests. Real carriers in such a crystal may hop as small polarons, which are left out.", "Coordinates of k are in the reciprocal axes of the conventional cell.", "The remaining notes are on the crystal's structure and ground state.", "In our tests on oxides, the gap in r²SCAN with a U missed measured ones by 0.5 eV on average, and was about as often too wide as too narrow.", "r²SCAN+U can choose the wrong magnetic order, or give one to a crystal that really has none."], "values": {"electron_mass_mₑ": 0.74, "electron_masses_by_direction_mₑ": {"along b": 0.43, "at 4° from the normal to the bc plane": 0.84, "at 4° from c": 1.9}, "electron_density_of_states_mass_mₑ": 1.3, "effective_density_of_conduction_states_at_300_K_per_cm3": 3.9e+19, "conduction_bottom_at": "near k = (0.47, 0.3, 0.02)", "distance_to_the_next_conduction_band_of_its_spin_eV": 1.21, "hole_mass_mₑ": 2.9, "hole_masses_by_direction_mₑ": {"along b": 1.0, "at 15° from c": 22, "at 15° from the normal to the bc plane": 36}, "hole_density_of_states_mass_mₑ": 5.9, "effective_density_of_valence_states_at_300_K_per_cm3": 3.6e+20, "valence_top_at": "zone-boundary point k = (0.5, 0.5, 0)", "distance_to_the_next_valence_band_of_its_spin_eV": 0.23}, "structure": {"cell": {"a": 5.127, "b": 4.22, "c": 7.383, "beta": 94.45}, "sites": [["V", "2e", 0.0261, 0.25, 0.3741], ["Sb", "2e", 0.2241, 0.25, 0.9046], ["O", "2e", 0.0136, 0.25, 0.6652], ["O", "2e", 0.932, 0.25, 0.0842], ["Cl", "2e", 0.5043, 0.25, 0.3301]], "relaxed_in": "r²SCAN+U (U = 1 eV on V)", "starting_structure": "a calculated one from the Open Quantum Materials Database"}, "ground_state": {"method": "r²SCAN+U", "program": "dft", "energy_above_hull_meV_per_atom": 190, "magnetic_order": "antiferromagnetic"}, "run_times": {"this_property": ["r²SCAN+U single point with band energies, 6 runs (10 atoms, 240 k-points, spin-polarised): from 22 s (bands at 1 k-point) to 47 s (bands at 320 k-points) on 16 vCPUs (Intel Xeon), summing to 3.6 min.", "BoltzTraP2, band interpolation and Boltzmann transport (10 atoms, 8 bands, 596 irreducible k-points): 8 s on 4 vCPUs (AMD EPYC).", "Together these used 58 vCPU-minutes."]}}